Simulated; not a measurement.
{"formula": "K2O2", "space_group": "Cmce", "property": "lattice thermal conductivity", "of": {"temperature_K": 600}, "method": {"name": "the phonons' Boltzmann equation with three-phonon, four-phonon and isotope scattering, and wave-like tunnelling between branches, on forces from r²SCAN", "program": "The DFT code, phono3py 4.13 and FourPhonon 1.3, with our own scripts for the force constants", "known_error": "In our tests near 300 K, some in PBEsol, crystals that were too anharmonic for this method or had imaginary modes came out at 0.3 to 4 times the measured value."}, "notes": ["Wavevectors q are in the reciprocal axes of the conventional cell.", "The remaining notes are on the crystal's structure and ground state.", "The gap in r²SCAN is typically 20 to 30% too narrow, by our tests."], "caution": "Some of these results are doubtful; see the notes after them.", "structure": {"cell": {"a": 6.694, "b": 6.961, "c": 6.45}, "sites": [["K", "8e", 0.25, 0.159, 0.25], ["O", "8f", 0, 0.0874, 0.5687]], "relaxed_in": "r²SCAN", "starting_structure": "a measured one from the Crystallography Open Database"}, "values": {"conductivity_W_per_m_K": null}, "ground_state": {"method": "r²SCAN", "program": "dft", "energy_above_hull_meV_per_atom": 0, "magnetic_order": "none"}, "notes_on_the_results": {"notes": ["The conductivity isn't settled, since in displacements as large as thermal motion's at 600 K the cubic forces are 39.9% of the harmonic ones, and we trust force constants of the lattice at rest only up to 30%. The fitted force constants give no imaginary phonon.", "Its phonons' widths are on average 23.4% of their frequencies, counting none as over 100%, where we trust this perturbation theory only up to 8%. Without four-phonon scattering, whose calculated rates are unsure once they are so high, the mean width would be 7.4%. The solution itself came to 1.69 W/(m K), as a mean over directions. That and the figures below may be far off, and count as no values. In our tests, crystals that were too anharmonic mostly came out at 0.4 to 0.9 times their measured conductivities, but CuI at 4 times. The force constants were fitted to the forces in 140 randomly displaced supercells, with Born charges found by perturbation theory with r²SCAN.", "By direction, the solution came to 1.62 W/(m K) along a, 1.70 along b and 1.75 along c.", "The heat capacity is 2.12 MJ/(m³ K). In displacements as large as classical thermal motion's, the cubic forces are 40% of the harmonic ones. The strongest bonds set that figure, which says little of a loosely held atom. Over all the modes, most of which carry little heat, the phonons' widths are on average 23.4% of their frequencies, and would be 7.4% without four-phonon scattering. Four-phonon collisions make 21% of the scattering of those that carry the heat.", "Half of the heat is carried by phonons below 55 cm⁻¹, and nine tenths below 152, in a spectrum that reaches 841 and whose widest gap runs from 336 to 839. Half is carried by free paths of over 7.8 nm, in modes that hold 1.2% of the heat capacity. Half is carried by phonons that are faster than 2.6 km/s, and half by those that live longer than 2.5 ps. These medians follow whichever modes still carry the heat, so more scattering can raise them.", "By frequency, in steps of 20 cm⁻¹ from zero, the shares of the heat are 5, 32, 18, 14, 9, 5, 5, 4, 3 and 2%, with 3% above 200. By branch, counted from the lowest at each wavevector, the first 6 carry 29, 23, 22, 6, 2 and 2%, and the other 18 together 16%.", "These are the 8 modes with the largest shares of the heat on this mesh of 1,458 wavevectors, each with its number of equivalent wavevectors, its frequency, speed and lifetime, and their joint share: branch 1 at q = (1/9, 1/9, 0), ×4, 21 cm⁻¹, 2.8 km/s, 46 ps, 3.3%; branch 3 at q = (0, 0, 1/9), ×2, 26 cm⁻¹, 4.6 km/s, 21 ps, 2.6%; branch 3 at q = (1/9, 0, 0), ×2, 30 cm⁻¹, 5.3 km/s, 14 ps, 2.2%; branch 1 at q = (1/9, 0, 1/9), ×4, 21 cm⁻¹, 2.6 km/s, 35 ps, 2.2%; branch 2 at q = (1/9, 1/9, 1/9), ×8, 27 cm⁻¹, 2.7 km/s, 17 ps, 2.1%; branch 3 at q = (0, 1/9, 0), ×2, 25 cm⁻¹, 4.7 km/s, 18 ps, 2.1%; branch 1 at q = (0, 1/9, 1/9), ×4, 17 cm⁻¹, 2.2 km/s, 38 ps, 1.8%; branch 3 at q = (0, 1/9, 1/9), ×4, 38 cm⁻¹, 4.8 km/s, 6.9 ps, 1.5%. The modes nearest Γ also stand for the longer waves that the mesh misses, so their shares, and those of the lowest frequencies, depend on the mesh. The four-phonon rates are sampled at random, so the lifetime and share of a mode that is scattered mostly that way can be far off.", "It would be 22% higher without four-phonon scattering, the same with one isotope of each element, and the same by relaxation times, which treat every collision as resisting the flow. Tunnelling between modes gives 25% of it, or 0.42 W/(m K), which is left out of the shares of the heat above. Our own correction for the longest sound waves, which phono3py's mesh samples poorly, gives 8% of the conductivity. In grains of 100 nm, whose walls scatter every phonon, it is 1.48 W/(m K), or 88% as much. Of the heat in those grains, tunnelling aside, half is carried below 64 cm⁻¹ and nine tenths below 159, and the lowest three branches carry 69%. With the bulk crystal's tunnelling, the conductivity within such a grain is 1.40 W/(m K) along a, 1.49 along b and 1.54 along c. Tunnelling isn't calculated again for the mean values without four-phonon scattering, with one isotope of each element and in grains, but is held at 0.42 W/(m K).", "By the fitted force constants, the lowest optical mode at Γ is 91 cm⁻¹, with 97% of its kinetic energy on K; and the lowest mode of the waves that double the cell, at q = (0, 0, 1/2), is 62 cm⁻¹, moving the atoms mostly along a, with 84% of its kinetic energy on K and 16% on O.", "At 600 K its phonons are strongly damped. Heat then also shifts their frequencies, which is left out, and can change the value by a third or more.", "A separate calculation of its harmonic spectrum, by frozen waves, found no imaginary mode at its own wavevectors."]}, "run_times": {"this_property": ["Drawing of randomly displaced supercells: 1 s on 4 vCPUs (AMD EPYC).", "r²SCAN single point, 142 runs: from 8 s (32 atoms, 4 k-points) to 23 s (40 atoms, 2×2×2 k-mesh) on 4 vCPUs (AMD EPYC), summing to 34 min.", "r²SCAN single point, 2 runs (40 atoms, 12 k-points): 9 s each on 16 vCPUs (AMD EPYC).", "r²SCAN DFPT permittivity and Born charges with their ground state (8 atoms, 72 k-points, further k-points of its own for the field's response): 15 s on 4 vCPUs (AMD EPYC).", "phono3py and FourPhonon, phonon Boltzmann transport with three-phonon scattering and randomly sampled four-phonon processes, after a fit of force constants to given forces (8 atoms, 1,458 three-phonon q-points): 7.1 min on 16 vCPUs (Intel Xeon).", "Together these used 4.3 vCPU-hours."]}}